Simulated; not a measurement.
{"series": "Responses to fields and strains: Hf0.5Zr0.5O2 with 4 Y on cation sites, 2 X on cation sites and 2 anion vacancies, in a cell of 32 formula units, stress-free", "what_changes": "the element X", "about": "These values are gathered from the members' own records, and the series may have further members that aren't given here. A pair of members is compared in the methods that have both. The methods disagree on it if two put it in opposite orders, each by more than any stated margin, and it's otherwise too close to tell if one is within that margin. Signs are counted likewise. A percentage is null where the mean size is within the margin. Agreement between methods doesn't show that they're right.", "quantities": [{"quantity": "the polar phase's mean static permittivity", "methods_and_checks": ["DFT, for one domain at 0 K, from structures that the learned potential PET-MAD proposed. Each functional has its own relaxations. Against measurements, the static permittivity of stress-free cells in r²SCAN+rVV10 had errors of −31 to +145% (8 values) in HfO2 and its alloys and −11 to +27% (6 values) in ZrO2 and its alloys."], "members": [{"member": "Ge", "r²SCAN+rVV10": 24.5, "r²SCAN": 25.0, "PBEsol": 26.1, "LDA": 27.8, "HSE06": 24.3}, {"member": "Ce", "note": "In every method the polar cell lies 37 to 39% of the way from the pure phase to the tetragonal phase, so its piezoelectric constants can be far from an undistorted one's. Of two searches for the stress-free polar phase, before any neutral vacancy was added, the less distorted cell was kept, which lay 38% of the way to another phase or variant. The other, at 43%, was 11 meV per formula unit lower in r²SCAN+rVV10.", "r²SCAN+rVV10": 28.1, "r²SCAN": 29.0, "PBEsol": 30.7, "HSE06": 27.7}, {"member": "Ti", "note": "In PBEsol, LDA and HSE06 the polar cell lies 25% of the way from the pure phase to the antipolar phase, so its piezoelectric constants can be far from an undistorted one's.", "r²SCAN+rVV10": 24.7, "r²SCAN": 25.3, "PBEsol": 26.2, "LDA": 25.1, "HSE06": 24.5}], "agreement": {"margin": 0.3, "all methods": {"on_each_member's_sign": {"agree": 3, "disagree": 0}, "on_each_pair's_order": {"agree": 2, "disagree": 0, "too_close_to_tell": 1}}, "r²SCAN against r²SCAN+rVV10": {"on_each_member's_sign": {"agree": 3, "disagree": 0}, "on_each_pair's_order": {"agree": 2, "disagree": 0, "too_close_to_tell": 1}, "mean_difference": 0.667, "mean_absolute_difference_as_percent_of_the_mean_size": 2.6, "mean_absolute_difference_in_changes_between_members_as_percent_of_their_mean_size": 11.1}, "PBEsol against r²SCAN+rVV10": {"on_each_member's_sign": {"agree": 3, "disagree": 0}, "on_each_pair's_order": {"agree": 2, "disagree": 0, "too_close_to_tell": 1}, "mean_difference": 1.9, "mean_absolute_difference_as_percent_of_the_mean_size": 7.4, "mean_absolute_difference_in_changes_between_members_as_percent_of_their_mean_size": 30.6}, "HSE06 against r²SCAN+rVV10": {"on_each_member's_sign": {"agree": 3, "disagree": 0}, "on_each_pair's_order": {"agree": 2, "disagree": 0, "too_close_to_tell": 1}, "mean_difference": -0.267, "mean_absolute_difference_as_percent_of_the_mean_size": 1.0, "mean_absolute_difference_in_changes_between_members_as_percent_of_their_mean_size": 5.6}, "LDA against r²SCAN+rVV10": {"on_each_member's_sign": {"agree": 2, "disagree": 0}, "on_each_pair's_order": {"agree": 0, "disagree": 0, "too_close_to_tell": 1}, "mean_difference": 1.85, "mean_absolute_difference_as_percent_of_the_mean_size": 7.5, "mean_absolute_difference_in_changes_between_members_as_percent_of_their_mean_size": null}}}, {"quantity": "the polar phase's e33, in C/m²", "methods_and_checks": ["DFT, for one domain at 0 K, from structures that the learned potential PET-MAD proposed. Each functional has its own relaxations. Signs are for an axis along the polarisation, as counted from the fluorite structure. This quantity wasn't checked against measurements in HfO2 or ZrO2."], "members": [{"member": "Ge", "r²SCAN": -1.01, "PBEsol": -1.19, "LDA": -1.91, "HSE06": -0.94}, {"member": "Ce", "note": "In every method the polar cell lies 37 to 39% of the way from the pure phase to the tetragonal phase, so its piezoelectric constants can be far from an undistorted one's. Of two searches for the stress-free polar phase, before any neutral vacancy was added, the less distorted cell was kept, which lay 38% of the way to another phase or variant. The other, at 43%, was 11 meV per formula unit lower in r²SCAN+rVV10.", "r²SCAN": -0.36, "PBEsol": -0.37, "HSE06": -0.22}, {"member": "Ti", "note": "In PBEsol, LDA and HSE06 the polar cell lies 25% of the way from the pure phase to the antipolar phase, so its piezoelectric constants can be far from an undistorted one's.", "r²SCAN": -0.58, "PBEsol": -0.62, "LDA": -0.75, "HSE06": -0.53}]}, {"quantity": "the polar phase's d33 with its plane clamped, in pm/V", "methods_and_checks": ["DFT, for one domain at 0 K, from structures that the learned potential PET-MAD proposed. Each functional has its own relaxations. Signs are for an axis along the polarisation, as counted from the fluorite structure. This quantity wasn't checked against measurements in HfO2 or ZrO2."], "members": [{"member": "Ge", "r²SCAN": -3.02, "PBEsol": -3.93, "LDA": -7.55, "HSE06": -2.77}, {"member": "Ce", "note": "In every method the polar cell lies 37 to 39% of the way from the pure phase to the tetragonal phase, so its piezoelectric constants can be far from an undistorted one's. Of two searches for the stress-free polar phase, before any neutral vacancy was added, the less distorted cell was kept, which lay 38% of the way to another phase or variant. The other, at 43%, was 11 meV per formula unit lower in r²SCAN+rVV10.", "r²SCAN": -0.82, "PBEsol": -0.88, "HSE06": -0.44}, {"member": "Ti", "note": "In PBEsol, LDA and HSE06 the polar cell lies 25% of the way from the pure phase to the antipolar phase, so its piezoelectric constants can be far from an undistorted one's.", "r²SCAN": -1.5, "PBEsol": -1.68, "LDA": -1.91, "HSE06": -1.33}]}, {"quantity": "the tetragonal phase's mean static permittivity", "methods_and_checks": ["DFT, for one domain at 0 K, from structures that the learned potential PET-MAD proposed. Each functional has its own relaxations. Against measurements, the static permittivity of stress-free cells in r²SCAN+rVV10 had errors of −31 to +145% (8 values) in HfO2 and its alloys and −11 to +27% (6 values) in ZrO2 and its alloys."], "members": [{"member": "Ge", "note": "In r²SCAN+rVV10, r²SCAN and HSE06 the tetragonal cell has distorted with the cell's own period, and only 67 to 77% of the Hf and Zr that could have eight bonds keep them. That can halve its permittivity.", "r²SCAN+rVV10": 33.5, "r²SCAN": 34.9, "PBEsol": 37.0, "LDA": 32.3, "HSE06": 32.0}, {"member": "Ce", "note": "In r²SCAN+rVV10 it's nearer to the cubic phase than to the tetragonal one. In every method the tetragonal cell has distorted with the cell's own period, and only 46 to 56% of the Hf and Zr that could have eight bonds keep them. That can halve its permittivity.", "r²SCAN+rVV10": 27.2, "r²SCAN": 28.7, "PBEsol": 29.2, "LDA": 27.4, "HSE06": 27.3}, {"member": "Ti", "note": "In r²SCAN+rVV10, r²SCAN, PBEsol and HSE06 the tetragonal cell has distorted with the cell's own period, and only 62 to 67% of the Hf and Zr that could have eight bonds keep them. That can halve its permittivity.", "r²SCAN+rVV10": 34.1, "r²SCAN": 32.7, "PBEsol": 34.0, "LDA": 41.3, "HSE06": 30.9}], "agreement": {"margin": 0.3, "all methods": {"on_each_member's_sign": {"agree": 3, "disagree": 0}, "on_each_pair's_order": {"agree": 2, "disagree": 1}}, "r²SCAN against r²SCAN+rVV10": {"on_each_member's_sign": {"agree": 3, "disagree": 0}, "on_each_pair's_order": {"agree": 2, "disagree": 1}, "mean_difference": 0.5, "mean_absolute_difference_as_percent_of_the_mean_size": 4.5, "mean_absolute_difference_in_changes_between_members_as_percent_of_their_mean_size": 42.0}, "PBEsol against r²SCAN+rVV10": {"on_each_member's_sign": {"agree": 3, "disagree": 0}, "on_each_pair's_order": {"agree": 2, "disagree": 1}, "mean_difference": 1.8, "mean_absolute_difference_as_percent_of_the_mean_size": 5.9, "mean_absolute_difference_in_changes_between_members_as_percent_of_their_mean_size": 52.2}, "LDA against r²SCAN+rVV10": {"on_each_member's_sign": {"agree": 3, "disagree": 0}, "on_each_pair's_order": {"agree": 3, "disagree": 0}, "mean_difference": 2.07, "mean_absolute_difference_as_percent_of_the_mean_size": 9.1, "mean_absolute_difference_in_changes_between_members_as_percent_of_their_mean_size": 121.7}, "HSE06 against r²SCAN+rVV10": {"on_each_member's_sign": {"agree": 3, "disagree": 0}, "on_each_pair's_order": {"agree": 2, "disagree": 1}, "mean_difference": -1.53, "mean_absolute_difference_as_percent_of_the_mean_size": 5.1, "mean_absolute_difference_in_changes_between_members_as_percent_of_their_mean_size": 47.8}}}, {"quantity": "the monoclinic phase's mean static permittivity", "methods_and_checks": ["DFT, for one domain at 0 K, from structures that the learned potential PET-MAD proposed. Each functional has its own relaxations. Against measurements, the static permittivity of stress-free cells in r²SCAN+rVV10 had errors of −31 to +145% (8 values) in HfO2 and its alloys and −11 to +27% (6 values) in ZrO2 and its alloys."], "members": [{"member": "Ge", "r²SCAN+rVV10": 17.8, "r²SCAN": 18.2, "PBEsol": 18.6, "LDA": 17.7, "HSE06": 17.6}, {"member": "Ce", "note": "In every method the monoclinic cell lies 25 to 34% of the way from the pure phase to the tetragonal phase, so its permittivity can be far from an undistorted one's.", "r²SCAN+rVV10": 19.4, "r²SCAN": 19.4, "PBEsol": 19.9, "HSE06": 18.6}, {"member": "Ti", "r²SCAN+rVV10": 19.3, "r²SCAN": 20.1, "PBEsol": 20.1, "LDA": 18.8, "HSE06": 19.9}], "agreement": {"margin": 0.2, "all methods": {"on_each_member's_sign": {"agree": 3, "disagree": 0}, "on_each_pair's_order": {"agree": 2, "disagree": 0, "too_close_to_tell": 1}}, "r²SCAN against r²SCAN+rVV10": {"on_each_member's_sign": {"agree": 3, "disagree": 0}, "on_each_pair's_order": {"agree": 2, "disagree": 0, "too_close_to_tell": 1}, "mean_difference": 0.4, "mean_absolute_difference_as_percent_of_the_mean_size": 2.1, "mean_absolute_difference_in_changes_between_members_as_percent_of_their_mean_size": 50.0}, "PBEsol against r²SCAN+rVV10": {"on_each_member's_sign": {"agree": 3, "disagree": 0}, "on_each_pair's_order": {"agree": 2, "disagree": 0, "too_close_to_tell": 1}, "mean_difference": 0.7, "mean_absolute_difference_as_percent_of_the_mean_size": 3.7, "mean_absolute_difference_in_changes_between_members_as_percent_of_their_mean_size": 18.8}, "HSE06 against r²SCAN+rVV10": {"on_each_member's_sign": {"agree": 3, "disagree": 0}, "on_each_pair's_order": {"agree": 2, "disagree": 0, "too_close_to_tell": 1}, "mean_difference": -0.133, "mean_absolute_difference_as_percent_of_the_mean_size": 2.8, "mean_absolute_difference_in_changes_between_members_as_percent_of_their_mean_size": 87.5}, "LDA against r²SCAN+rVV10": {"on_each_member's_sign": {"agree": 2, "disagree": 0}, "on_each_pair's_order": {"agree": 1, "disagree": 0}, "mean_difference": -0.3, "mean_absolute_difference_as_percent_of_the_mean_size": 1.6, "mean_absolute_difference_in_changes_between_members_as_percent_of_their_mean_size": 26.7}}}]}